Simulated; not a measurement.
{"formula": "CaAl4S7", "space_group": "Pmn2_1", "property": "piezoelectric response", "method": {"name": "r²SCAN, from the Berry phases and stresses of strained cells, the Born charges and the vibrations at Γ, at 0 K", "program": "dft", "known_error": "In our tests of r²SCAN on three crystals like wurtzite, d₃₃ was 2 to 20% from the measured one, and a soft crystal's coefficients, or those whose electrons' and atoms' parts largely cancel, can be much further off."}, "notes": ["The coefficients are the independent ones of one domain, in Voigt's notation, with x along a and y in the plane of a and b. e is for a held strain, and d for a free crystal. Both change sign in the inverted crystal.", "The remaining notes are on the crystal's structure and ground state.", "The gap in r²SCAN is typically 20 to 30% too narrow, by our tests."], "values": {"largest_longitudinal_e_C_per_m2": 0.37, "largest_longitudinal_d_pC_per_N": 10.4, "largest_shear_d_pC_per_N": 23.2, "size_of_hydrostatic_d_pC_per_N": 7.3, "largest_longitudinal_g_mV_m_per_N": 141, "largest_thickness_coupling_k2_percent": 4.3, "largest_shear_thickness_coupling_k2_percent": 10.1, "largest_clamped_film_e31f_C_per_m2": 0.33, "largest_harvesting_figure_GPa": 1.4, "e_C_per_m2": {"e15": 0.35, "e24": 0.12, "e31": 0.22, "e32": 0.2, "e33": 0.08}, "d_pC_per_N": {"d15": 23.2, "d24": 9.5, "d31": 3.4, "d32": 2.8, "d33": 1.1}, "elastic_constants_GPa": {"C11": 51.5, "C12": 12.8, "C13": 6.4, "C22": 57.7, "C23": -0.1, "C33": 50.9, "C44": 12.8, "C55": 15.2, "C66": 17.4}}, "structure": {"cell": {"a": 15.119, "b": 6.263, "c": 6.065}, "sites": [["Ca", "2a", 0, 0.0793, 0], ["Al", "4b", 0.1203, 0.6522, 0.2228], ["Al", "4b", 0.2493, 0.8352, 0.7341], ["S", "2a", 0, 0.812, 0.3603], ["S", "4b", 0.1184, 0.7286, 0.8612], ["S", "4b", 0.1191, 0.3064, 0.3114], ["S", "4b", 0.2448, 0.8176, 0.3543]], "relaxed_in": "r²SCAN", "starting_structure": "a guess, made by putting other elements into another crystal's structure, and relaxing or resizing it with learned potentials"}, "ground_state": {"method": "r²SCAN", "program": "dft", "energy_above_hull_meV_per_atom": 53, "magnetic_order": "none"}, "notes_on_the_results": {"notes": ["The longitudinal e is largest in size along (x, y, z) = (0.80, 0.00, 0.60), at +0.37 C/m². Of that, −0.16 comes from the electrons with the atoms held, and +0.53 from the atoms' shifts.", "A plate's most nearly longitudinal thickness vibration has a coupling k² of up to 4.3%, with the plate's normal along (x, y, z) = (0.76, 0.00, 0.65). Along it, the static permittivity with the cell held is 7.7, and the stiffness against stretching is 44 GPa. A shear thickness vibration's k² is up to 10.1%, with the normal along a. Its motion is along (x, y, z) = (0.00, 0.00, 1.00), with an e of 0.35 C/m² in size and a stiffness at zero field of 15.2 GPa. The static permittivity along that normal is 8.2.", "In a film that its substrate holds in the plane, the transverse coefficient e₃₁,f, which is the charge on its faces for a stretch in the plane, is up to 0.33 C/m² in size, with the film's normal along (x, y, z) = (0.87, 0.00, 0.49). With that normal, e₃₁,f is −0.33 C/m² for a stretch along (x, y, z) = (−0.49, 0.00, 0.87), against +0.06 for one across that. Of the −0.33, +0.30 comes from the electrons with the atoms held, and −0.63 from the atoms' shifts. The harvesting figure e₃₁,f²/ε is up to 1.4 GPa, with the normal along (x, y, z) = (0.87, 0.00, 0.50), where the film's relative permittivity is 8.3.", "In size, the largest longitudinal d is 10.4 pC/N, along (x, y, z) = (0.81, 0.00, 0.59). The largest voltage coefficient g of a plate with electrodes on its faces, which is d over the free crystal's permittivity, both along its normal, is 141 mV m/N, along (x, y, z) = (0.78, 0.00, 0.63). The largest shear coefficient of any cut is 23.2 pC/N in size, with the field along a, and the shear in a plane that contains the field. The hydrostatic coefficient, which is the polarisation that an equal pressure on all sides gives, is 7.3 pC/N in size. For a field along the polar axis, in whichever sense gives the larger result, the least of the three principal strain coefficients is 1.1 pC/N, so the crystal swells in every direction."]}, "run_times": {"this_property": ["r²SCAN DFPT Γ-point phonons, permittivity and Born charges with their ground state (24 atoms, 18 k-points, further k-points of its own for the field's response): 76 s on 16 vCPUs (AMD EPYC).", "r²SCAN single point with Berry-phase polarisation, 7 runs (24 atoms, 32 k-points): 30 to 36 s each on 4 vCPUs (Intel Xeon), summing to 4.0 min.", "Together these used 36 vCPU-minutes."]}}